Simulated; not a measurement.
{"material": "amorphous La₀.₅Tb₀.₅O₁.₀₉N₀.₂₇ on Si", "family": "amorphous insulators on silicon, germanium and other cubic channels", "design": {"channel": "Si", "host": "Tb", "guest": "La", "share": 0.5, "nitrogen": 0.2}, "what": "one cell of amorphous La₀.₅Tb₀.₅O₁.₀₉N₀.₂₇", "formula": "La20Tb20N10O45", "method": "Quenched from the melt with the learned potential PET-MAD, which also gave the vibrations, and relaxed with its cell in r²SCAN (our DFT code). The gap with vibrations is from one snapshot, so its difference from the gap at rest is noisy. A gap is at Γ. It passes over one filled level for every 20 anions, and up to as many empty ones that are spread over fewer than ten atoms. The optical permittivity is from r²SCAN in VASP.", "check_against_measurements": {"summary": "This method failed its check, against internal photoemission from one group on 12 channels and photoemission from seven groups on silicon. Between channels, a change in the insulator's conduction edge over the channel's valence edge was 0.68 eV off (root mean square), where 0.5 was allowed and predicting no change gives 0.70. A change of insulator was 0.69 eV off for electrons, against 0.64, and 0.87 for holes, against 0.92. Without silica, both were about twice as far off as predicting no change. Against internal photoemission, the conduction edges of insulators other than silica lay 0.5 eV too low on silicon, on average, and 0.5 eV too high on germanium. Barriers for holes were 0.7 eV too high on average, and Al₂O₃'s and HfO₂'s on silicon 0.9 to 2.3 eV too high. Nine of the alloy channels weren't compared, SiGe among them. The channel's gap, which the barrier for electrons subtracts, is unchecked, as are the density, the permittivity and the bonds.", "properties": {}}, "known_limit": "Where our DFT code holds a lanthanide's 4f shell in the core, it uses pslibrary's PAW files with an added f projector. That projector was set by agreement with VASP, so a repeat in VASP isn't wholly independent.", "caveats": ["The learned potential treated Tb as Y. DFT has Tb with its 4f shell in the core, so the edges leave out any 4f levels.", "By our own rule, a cell is partly crystallised if its cations' strongest Bragg peak is over half a perfect crystal's. Glassy ones have 0.15 to 0.4 of it, and some lie between.", "The hybrid's gaps of these glasses can miss those of real films by about 2 eV either way. Silica's is 9.9 eV against a measured 8.9 (Afanas'ev and Stesmans, 2000)."], "quench_ps": 13.8, "partly_crystallised": false, "density_g_cm3": 6.755, "optical_permittivity_zz": 4.539, "gap_ev": {"r2scan": 2.343, "hse06": 3.07, "dielectric_dependent_pbe0": 3.578, "dielectric_dependent_pbe0_with_vibrations": 3.233}, "cations": {"La": {"anions_around": 5.8, "median_bond_angstrom": 2.468}, "Tb": {"anions_around": 5.4, "median_bond_angstrom": 2.276}}, "largest_force_left_ev_angstrom": 0.055, "structure_from_learned_potential": {"lattice_angstrom": [[11.895, 0.0, 0.0], [0.0, 11.895, 0.0], [0.0, 0.0, 11.895]], "sites_fractional": [["Tb", 0.8471, 0.6782, 0.5215], ["La", 0.2076, 0.806, 0.7321], ["O", 0.4198, 0.6965, 0.1368], ["N", 0.6823, 0.5003, 0.9404], ["La", 0.7512, 0.9841, 0.5166], ["O", 0.5014, 0.188, 0.846], ["O", 0.7474, 0.3863, 0.3559], ["O", 0.4079, 0.9478, 0.0896], ["O", 0.13, 0.0353, 0.3242], ["Tb", 0.9205, 0.348, 0.7402], ["O", 0.4308, 0.111, 0.5886], ["N", 0.4182, 0.2922, 0.3916], ["O", 0.9877, 0.3967, 0.5784], ["La", 0.6775, 0.5255, 0.7284], ["La", 0.1127, 0.5665, 0.5364], ["La", 0.9649, 0.0616, 0.219], ["O", 0.8683, 0.9267, 0.0842], ["Tb", 0.0249, 0.6563, 0.2555], ["O", 0.0221, 0.7361, 0.5896], ["O", 0.1017, 0.0358, 0.0675], ["Tb", 0.7935, 0.8537, 0.2574], ["La", 0.2685, 0.0499, 0.1905], ["La", 0.1482, 0.3667, 0.1777], ["Tb", 0.5207, 0.5681, 0.0147], ["O", 0.942, 0.9703, 0.5474], ["Tb", 0.498, 0.1308, 0.4064], ["O", 0.1613, 0.6794, 0.3721], ["O", 0.947, 0.9249, 0.8211], ["N", 0.926, 0.5676, 0.3823], ["O", 0.6795, 0.9448, 0.9151], ["Tb", 0.593, 0.2145, 0.6737], ["La", 0.1487, 0.5562, 0.9238], ["O", 0.2919, 0.4866, 0.5211], ["Tb", 0.0369, 0.0276, 0.6945], ["O", 0.5626, 0.7344, 0.9356], ["O", 0.5076, 0.3734, 0.0385], ["Tb", 0.8083, 0.0697, 0.8508], ["Tb", 0.7313, 0.7958, 0.0126], ["O", 0.7096, 0.5503, 0.5295], ["O", 0.7713, 0.6692, 0.1602], ["O", 0.3119, 0.4571, 0.1928], ["O", 0.3985, 0.8941, 0.7865], ["Tb", 0.739, 0.2107, 0.2988], ["Tb", 0.3508, 0.0771, 0.7536], ["N", 0.5257, 0.4009, 0.6545], ["O", 0.2614, 0.2356, 0.7746], ["Tb", 0.6488, 0.3158, 0.9297], ["La", 0.3518, 0.5901, 0.3289], ["Tb", 0.0217, 0.8813, 0.9858], ["O", 0.13, 0.3694, 0.3762], ["O", 0.652, 0.1995, 0.482], ["Tb", 0.9386, 0.3825, 0.4017], ["O", 0.1749, 0.6013, 0.7327], ["La", 0.379, 0.901, 0.5167], ["Tb", 0.4406, 0.3241, 0.2047], ["O", 0.7355, 0.1716, 0.996], ["La", 0.0808, 0.8809, 0.4418], ["O", 0.5681, 0.8821, 0.5624], ["La", 0.9458, 0.702, 0.7794], ["La", 0.3805, 0.5582, 0.6858], ["O", 0.3719, 0.538, 0.8996], ["N", 0.1671, 0.7621, 0.9317], ["La", 0.5952, 0.8445, 0.7557], ["O", 0.3066, 0.2253, 0.1221], ["La", 0.1208, 0.1748, 0.9163], ["Tb", 0.5827, 0.4018, 0.4689], ["La", 0.2665, 0.302, 0.5044], ["La", 0.5918, 0.0529, 0.0577], ["La", 0.3603, 0.336, 0.9093], ["O", 0.8964, 0.723, 0.964], ["N", 0.7322, 0.7653, 0.4104], ["N", 0.7909, 0.033, 0.3264], ["O", 0.7754, 0.7181, 0.6986], ["La", 0.3635, 0.7997, 0.9723], ["O", 0.0503, 0.5306, 0.1175], ["N", 0.9464, 0.509, 0.8421], ["Tb", 0.7309, 0.5698, 0.3139], ["N", 0.9699, 0.1737, 0.7944], ["N", 0.5437, 0.5473, 0.3561], ["O", 0.5709, 0.1782, 0.2242], ["O", 0.1829, 0.0152, 0.8191], ["La", 0.8606, 0.532, 0.0184], ["O", 0.1747, 0.3613, 0.9736], ["O", 0.4355, 0.7625, 0.3892], ["O", 0.6384, 0.886, 0.152], ["O", 0.9237, 0.2529, 0.2549], ["Tb", 0.4826, 0.8402, 0.2324], ["O", 0.1952, 0.9599, 0.5942], ["O", 0.7365, 0.3099, 0.7619], ["Tb", 0.5768, 0.6983, 0.4943], ["O", 0.7048, 0.0562, 0.701], ["O", 0.5427, 0.6628, 0.6802], ["O", 0.9792, 0.8336, 0.2782], ["O", 0.3215, 0.7327, 0.5988], ["O", 0.4044, 0.9877, 0.3301]]}, "structure_after_r2scan": {"lattice_angstrom": [[12.181, -0.198, 0.098], [-0.198, 11.392, -0.117], [0.098, -0.117, 12.081]], "sites_fractional": [["Tb", 0.8503, 0.6633, 0.5036], ["La", 0.2048, 0.7868, 0.7285], ["O", 0.4143, 0.674, 0.1439], ["N", 0.6958, 0.5154, 0.9203], ["La", 0.7593, 0.0043, 0.5249], ["O", 0.5152, 0.1974, 0.874], ["O", 0.7423, 0.3643, 0.3122], ["O", 0.4, 0.9264, 0.0937], ["O", 0.1597, 0.056, 0.3433], ["Tb", 0.907, 0.3596, 0.7356], ["O", 0.4351, 0.0783, 0.6365], ["N", 0.4489, 0.2489, 0.387], ["O", 0.9265, 0.4585, 0.5765], ["La", 0.6721, 0.5269, 0.7183], ["La", 0.1143, 0.5508, 0.5276], ["La", 0.9943, 0.0577, 0.2417], ["O", 0.8862, 0.9301, 0.1008], ["Tb", 0.0257, 0.6771, 0.2533], ["O", 0.0266, 0.7382, 0.5896], ["O", 0.1139, 0.0423, 0.0877], ["Tb", 0.7868, 0.878, 0.2606], ["La", 0.2899, 0.0561, 0.1936], ["La", 0.1112, 0.3892, 0.2003], ["Tb", 0.568, 0.5904, 0.0368], ["O", 0.9509, 0.9912, 0.5423], ["Tb", 0.5656, 0.1087, 0.3615], ["O", 0.1586, 0.6775, 0.3671], ["O", 0.9192, 0.9302, 0.8276], ["N", 0.9138, 0.5611, 0.3457], ["O", 0.6713, 0.968, 0.9142], ["Tb", 0.5756, 0.2001, 0.6836], ["La", 0.1431, 0.5403, 0.9141], ["O", 0.2958, 0.4766, 0.5064], ["Tb", 0.025, 0.0266, 0.7079], ["O", 0.562, 0.7533, 0.94], ["O", 0.5221, 0.4008, 0.0503], ["Tb", 0.7983, 0.0958, 0.8469], ["Tb", 0.7382, 0.8282, 0.0088], ["O", 0.7021, 0.5375, 0.5033], ["O", 0.7134, 0.6596, 0.1342], ["O", 0.2926, 0.383, 0.265], ["O", 0.3842, 0.8892, 0.8144], ["Tb", 0.7703, 0.212, 0.2011], ["Tb", 0.3104, 0.0587, 0.7637], ["N", 0.5271, 0.3969, 0.6513], ["O", 0.255, 0.2262, 0.8263], ["Tb", 0.6513, 0.326, 0.9341], ["La", 0.3547, 0.5861, 0.3278], ["Tb", 0.0327, 0.8912, 0.974], ["O", 0.0906, 0.3715, 0.4042], ["O", 0.6508, 0.1915, 0.5108], ["Tb", 0.9056, 0.3805, 0.4045], ["O", 0.176, 0.5787, 0.715], ["La", 0.3909, 0.9162, 0.5134], ["Tb", 0.468, 0.3338, 0.2196], ["O", 0.7536, 0.1995, 0.0116], ["La", 0.0926, 0.8901, 0.4615], ["O", 0.576, 0.8889, 0.5556], ["La", 0.9318, 0.7006, 0.7734], ["La", 0.3801, 0.5426, 0.6809], ["O", 0.3521, 0.5447, 0.889], ["N", 0.1589, 0.7502, 0.9229], ["La", 0.5736, 0.863, 0.7598], ["O", 0.3788, 0.1949, 0.093], ["La", 0.1022, 0.1881, 0.9349], ["Tb", 0.5846, 0.377, 0.4688], ["La", 0.2732, 0.2858, 0.4411], ["La", 0.5451, 0.0662, 0.0344], ["La", 0.3671, 0.336, 0.9443], ["O", 0.8933, 0.7315, 0.9629], ["N", 0.7317, 0.7568, 0.3968], ["N", 0.7801, 0.0619, 0.3249], ["O", 0.78, 0.707, 0.6743], ["La", 0.356, 0.7621, 0.9731], ["O", 0.0515, 0.5536, 0.1111], ["N", 0.9531, 0.5058, 0.8507], ["Tb", 0.7124, 0.5625, 0.2984], ["N", 0.9706, 0.1886, 0.7888], ["N", 0.5316, 0.506, 0.3267], ["O", 0.5882, 0.1808, 0.1955], ["O", 0.1419, 0.9998, 0.8456], ["La", 0.8616, 0.543, 0.018], ["O", 0.1798, 0.3573, 0.0184], ["O", 0.4497, 0.7546, 0.3876], ["O", 0.6418, 0.9097, 0.1512], ["O", 0.9539, 0.2612, 0.2211], ["Tb", 0.4925, 0.8311, 0.2238], ["O", 0.2026, 0.9747, 0.6206], ["O", 0.7375, 0.2893, 0.7724], ["Tb", 0.5824, 0.7031, 0.4965], ["O", 0.6984, 0.0465, 0.7036], ["O", 0.5419, 0.6657, 0.6813], ["O", 0.9745, 0.8543, 0.3098], ["O", 0.3306, 0.741, 0.5977], ["O", 0.4272, 0.9821, 0.324]]}, "run_times": ["r²SCAN and HSE06 on the channel's crystal in our DFT code (8 atoms): 26 s on 16 vCPUs (Intel Xeon).", "melt, quench and vibrations of the glass with PET-MAD, 6 runs (95 atoms): 1,534 to 2,235 s each on 4 vCPUs (AMD EPYC).", "r²SCAN relaxation of the glass in our DFT code, 6 runs (95 atoms): 331 to 864 s each on 16 vCPUs (AMD EPYC, Intel Xeon).", "levels of the glass in our DFT code, once with HSE06 and twice with dielectric-dependent PBE0, 6 runs (95 atoms): 306 to 1,058 s each on 16 vCPUs (AMD EPYC, Intel Xeon).", "melt and quench of the insulator on the channel with PET-MAD, 10 runs (211 atoms): 550 to 1,166 s each on 16 vCPUs (AMD EPYC, Intel Xeon).", "r²SCAN relaxation of the stack in our DFT code, 10 runs (211 atoms): 179 to 381 s each on 16 vCPUs (AMD EPYC)."]}